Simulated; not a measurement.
{"formula": "KAu(IO3)4", "space_group": "C2", "property": "point defect", "of": {"defect": "O vacancy", "site": ["O", "4c", 0.0263, 0.4297, 0.1983]}, "method": {"name": "HSE06 supercell at one k-point, with the atoms held where r²SCAN left them after a search in PBEsol, and corrected for its size", "program": "VASP 6.6.1, with our DFT code for the band gap and the permittivities, and pydefect 0.10.1 for the correction", "known_error": "Seven anion vacancies' levels were 0.5 eV from measured ones on average."}, "notes": ["Only the nearest neighbours are listed, so longer bonds may be left out.", "The remaining notes are on the crystal's structure and ground state.", "In our tests on compounds of Rh, Ir, Pd, Pt or Au with oxygen or a halogen, the gap in r²SCAN was typically 30 to 50% narrower than HSE06's, which may itself be too wide."], "caution": "Some of these results are doubtful; see the notes after them.", "values": {"host_band_gap_eV": 3.74, "stable_charges": [2, 0], "further_charges_may_be_stable": true, "transition_levels": [{"charges": "+2/0", "above_valence_band_eV": 1.76, "below_conduction_band_eV": 1.97}]}, "structure": {"cell": {"a": 13.477, "b": 5.485, "c": 8.373, "beta": 108.96}, "sites": [["K", "2a", 0, -0.008, 0], ["Au", "2b", 0, 0.8187, 0.5], ["I", "4c", 0.1533, 0.506, 0.3423], ["I", "4c", 0.1786, 0.5553, 0.8341], ["O", "4c", 0.0263, 0.4297, 0.1983], ["O", "4c", 0.1029, 0.8366, 0.7308], ["O", "4c", 0.1177, 0.82, 0.4043], ["O", "4c", 0.15, 0.3466, 0.5291], ["O", "4c", 0.1984, 0.1473, 0.1888], ["O", "4c", 0.1962, 0.6819, 0.0409]], "relaxed_in": "r²SCAN", "starting_structure": "a calculated one from the Materials Project"}, "ground_state": {"method": "r²SCAN", "program": "our DFT code", "energy_above_hull_meV_per_atom": 0, "magnetic_order": "none"}, "notes_on_the_results": {"notes": ["Charges from +2 to 0 were calculated, in a supercell of 72 atoms whose images lie 10.0 Å apart. There, at one mean-value k-point, away from Γ, VASP relaxed eight defect structures with PBEsol, and then, with r²SCAN, the best at each charge that the defect held. A relaxation stops, often at its first step in the second functional, once it is predicted to gain under 4 meV more in the first or 8 meV in the second, and that gain is counted. One that runs out of steps may have up to 50 meV left. The size correction (after Kumagai and Oba) uses a static permittivity of 6.8 to 11.2 by axis. Of two sites it is on the one that is lowest at a charge of +2, by 0.23 eV in PBEsol. Its other charges were started only there, and on another site its levels may differ. Of the six sites that O has, only three were calculated.", "VASP then ran HSE06 on three of the defect's structures and on the perfect cell, with the atoms held. Those are the states that were stable in r²SCAN or might become so, and the hybrid hasn't tested any other charge. The valence-band top is the perfect cell's highest level, moved by r²SCAN's step from its k-point to the true top, and the gap of 3.7 eV is HSE06's by our DFT code. These values leave out spin–orbit coupling, which widens the ground state's gap by 0.02 eV.", "As the Fermi level rises through the gap, the defect's charge goes from +2 to 0. (+2/0) lies 1.76 eV above the valence-band top and 1.97 eV below the conduction-band bottom. It takes more than one electron at once, but there the charge +1 lies 0.04 eV higher, so near that a negative U isn't shown. No negative state was found to be stable in the gap.", "Counting from the valence-band top, the study from r²SCAN's energies, in the same gap, has (+2/+1) at 1.68 eV; (+1/0) at 1.72 eV.", "At a charge of +2, one I atom nearby moves 1.0 Å away from the site, and then has 3 O at 1.79 to 1.98 Å. At a charge of 0, its nearest I (at first 1.79 Å away) moves by under 0.05 Å on average.", "At a charge of 0, HSE06 leaves a force of 0.8 eV/Å, net of any in the perfect cell, on an atom, so that state might gain up to some tenths of an eV by relaxing.", "It didn't settle on every site, so a lower one may have been missed. No run was made at a negative charge, since the search stops where PBEsol shows no level of the defect's own for more electrons, so such a state isn't ruled out.", "HSE06 often makes so wide a gap too narrow, by a few tenths of an eV or, in the widest, by over 2 eV, so levels may lie further from one edge or both than is given, and one just inside the true gap may be missed.", "Another form of this crystal is 2 meV per atom lower, so this one may be unstable to a distortion that this supercell can't hold."]}, "run_times": {"this_property": ["Our DFT code, r²SCAN single point (18 atoms, 36 k-points): 22 s on 4 vCPUs (Intel Xeon).", "Our DFT code, HSE06 single point with band energies (18 atoms, 36 k-points, bands at 3 k-points): 4.1 min on 16 vCPUs (Intel Xeon).", "Our DFT code, r²SCAN single point with band energies (18 atoms, 72 k-points, bands at 4 k-points): 38 s on 4 vCPUs (Intel Xeon).", "Our DFT code, r²SCAN DFPT Γ-point phonons, permittivity and Born charges with their ground state (18 atoms, 50 k-points, further k-points of its own for the field's response): 96 s on 16 vCPUs (Intel Xeon).", "pydefect, finite-size charge corrections, 10 runs: 2 to 4 s each on 4 vCPUs, summing to 29 s.", "Its runs, timed or not, include those on the perfect crystal, and the semilocal search for the defect's structures."]}}